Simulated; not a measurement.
{"material": "amorphous Ge₁₆Te₈₄", "family": "selector and phase-change alloys", "design": {"base": "Te", "second": "Ge", "second_percent": 16, "third": null, "third_percent": 0, "fourth": null, "fourth_percent": 0}, "nominal_atomic_percent": {"Ge": 16.0, "Te": 84.0}, "method": "A learned potential (a NEP) cooled 6 melts of about 100 atoms (starting temperature 1200 K) at 0.7 K/ps, under 0.3 GPa, and another, PET-MAD, annealed them. r²SCAN+rVV10 then relaxed each glass's atoms and volume at 0 K. The melts were cooled under a load, which was chosen to bring six trial glasses near their measured densities. So fast a quench leaves more disorder than a real glass has, and the composition may really crystallise or unmix. The cells were relaxed in r²SCAN+rVV10 at one k-point, without spin, first by VASP and then more tightly by our DFT code, which moved a cell's atoms by up to 1.21 Å. The density, the neighbours, the spectrum and HSE06's levels are our DFT code's, of the cells as it left them. The moduli, the formation energy and any dielectric constant are VASP's, of the cells as VASP had left them. A cell counts as relaxed if no force is over 0.15 eV/Å. A learned potential proposes how the ions follow a strain or a field, and directions in which it slides are pinned. That can leave one cell's modulus a fifth too high. The moduli are Voigt's averages, an upper bound. Neighbours are counted within 0.4 Å of the sum of their covalent radii but not across four-membered rings, and their means are over the atoms. The mean bond length averages each kind of bond's median. The formation energy is from the elements' crystals and molecules, whose runs had their own cutoff and k-meshes, with no correction. The electrons' responses are plain r²SCAN's. The spectrum is our DFT code's, of independent electrons on a 2×2×2 mesh, with the empty bands raised by HSE06's shift. Tauc's line is fitted where α is 100,000 to 400,000 per cm. The index is at 1550 nm, from that spectrum alone. The index leaves out the defects' absorption, below the Tauc gap or under 0.25 eV in r²SCAN. A nearly gapless cell's index can be a fifth from the others'. The gap between a cell's HSE06 levels is left out where its gap at Γ in r²SCAN+rVV10 is under 0.25 eV, as such a cell may have a lower state with spin. In plain r²SCAN the gap of the one cell whose HSE06 gap is given is 0.32 eV at Γ, but 0.13 eV on the spectrum's mesh, so a gap at Γ can overstate a cell's band gap.", "check_against_measurements": {"summary": "Against measurements on chalcogenide films and glasses, this method's mean error, and its root-mean-square error in a change, were: density 3% low and 4% (32 cases, and 1 with no value); Young's modulus 14% low and 20% (32 cases); index 7% high and 11% (18 cases); dielectric constant κ 4% high and 24% (8 cases, and 2 with no value); Tauc gap 22% low and 29% (27 cases). Over amorphous materials of all sorts, they were 1% high and 2% for 50 bond lengths, and 1% high and 13% for 53 coordination numbers. Between like materials the Tauc gap did no better than predicting no change. There were too few cases to judge dielectric constant κ. No formation energy or thermal conductivity was compared. The check didn't have our DFT code's relaxation, spectra and levels, so the errors with those are untested.", "properties": {"density": {"bar": "met", "least_change_taken_as_resolved": "10%"}, "Young's modulus": {"bar": "missed, with an error in a change of 20%, against a bar of 13% and 44% for predicting no change", "least_change_taken_as_resolved": "22%"}, "refractive index": {"bar": "missed, with an error in a change of 11%, against a bar of 3.5% and 22% for predicting no change", "least_change_taken_as_resolved": "13%"}, "mean bond length": {"bar": "missed, with an error in a change of 2.7% among films, against a bar of 2% and 22% for predicting no change", "least_change_taken_as_resolved": "4%"}, "mean coordination number": {"bar": "missed, with an error in a change of 13% (15% among films), against a bar of 10% and 69% for predicting no change", "least_change_taken_as_resolved": "17%"}}, "failed": {"Tauc gap, between like materials": "an error in a change of 29%, against a bar of 9% and 24% for predicting no change"}}, "density_g_per_cm3": {"mean": 5.496, "standard_error": 0.04, "cells": 6}, "youngs_modulus_gpa": null, "refractive_index": {"mean": 4.462, "standard_error": 0.113, "cells": 6}, "tauc_gap_ev": {"mean": 0.619, "standard_error": 0.046, "cells": 6}, "mean_coordination": {"mean": 2.463, "standard_error": 0.019, "cells": 6}, "mean_bond_length_angstrom": {"mean": 2.731, "standard_error": 0.005, "cells": 6}, "formation_energy_ev_per_atom": {"mean": 0.091, "standard_error": 0.003, "cells": 6}, "reuss_lower_bound_on_youngs_modulus_gpa": null, "neighbours": {"Ge": {"Ge": {"number": 0.042, "median_distance_angstrom": 2.506}, "Te": {"number": 3.771, "median_distance_angstrom": 2.63}}, "Te": {"Ge": {"number": 0.718, "median_distance_angstrom": 2.63}, "Te": {"number": 1.488, "median_distance_angstrom": 2.829}}}, "spectrum": {"note": "Near and below the gap it includes the defect states that so fast a quench leaves. There one cell's transition can dominate, and so coarse a mesh can exaggerate it. Points that those lowest transitions dominate are left out.", "photon_energy_ev": [0.1, 1.1, 1.6, 2.1, 2.6, 3.1, 3.6], "epsilon_2": [0.0, 7.787, 14.652, 17.862, 17.029, 14.316, 11.17]}, "each_cells_hse06_gap_between_levels_at_gamma_ev": [null, null, null, 0.502, null, null], "hse06_shift_of_the_spectrum_ev": 0.276, "each_cells_refractive_index": [4.043, 4.773, 4.455, 4.537, 4.234, 4.706], "notes_on_the_results": {"why_null": "Values of youngs_modulus_gpa and reuss_lower_bound_on_youngs_modulus_gpa that aren't known to be sound are left out.", "remarks": ["Cell 1 gave no response to a field. As VASP had left it, its gap in r²SCAN is under 0.25 eV, which is too narrow for a finite field.", "Cell 2 gave no response to a field. As VASP had left it, its gap in r²SCAN is under 0.25 eV, which is too narrow for a finite field.", "Cell 3 gave no response to a field. As VASP had left it, its gap in r²SCAN is under 0.25 eV, which is too narrow for a finite field.", "Cell 4 gave no response to a field. As VASP had left it, its gap in r²SCAN is under 0.25 eV, which is too narrow for a finite field.", "HSE06's highest filled and lowest empty levels at Γ may be a defect's.", "HSE06's shift is how much further apart it puts the six levels on each side of the gap, on average, than r²SCAN does.", "Tauc's line is fitted to the cells' mean r²SCAN spectrum of independent electrons, raised by HSE06's shift, where α is 100,000 to 400,000 cm⁻¹.", "The cells that have a spectrum have a mean density of 5.496 g/cm³.", "These cells' mean spectrum absorbs at the index's wavelength (α is about 40,000 cm⁻¹), so that figure is the real part."]}, "run_times": ["melt and quench on a learned NEP in LAMMPS, and an anneal on PET-MAD-S 1.6, 6 runs (100 atoms): 954 to 1,397 s each on 4 vCPUs (AMD EPYC).", "r²SCAN+rVV10 relaxation in our DFT code, 6 runs (100 atoms): 109 to 358 s each on 8 vCPUs (AMD EPYC, Intel Xeon).", "r²SCAN optical spectrum and HSE06 levels in our DFT code, 6 runs (100 atoms): 144 to 311 s each on 16 vCPUs (AMD EPYC, Intel Xeon)."]}